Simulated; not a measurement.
{"formula": "InGa7Sb8", "space_group": "F-43m", "property": "thermal expansion", "method": {"name": "the quasi-harmonic approximation to first order (Grüneisen's relation), by finite displacements in r²SCAN+rVV10", "program": "The DFT code for the forces and stresses, with our own scripts for the phonons and their sums", "known_error": "In our test of r²SCAN on 31 insulators without moments, mostly simple and all bonded in three dimensions, the mean coefficient near 300 K was typically 9% from the measured one, and nine in ten were within 20%."}, "notes": ["The phonons are frozen waves at 3 special wavevectors, in supercells of up to 64 atoms, with the crystal pulled and pushed by up to 0.8%.", "The modes and the stiffness are kept as at 0 K, so above 300 K a real crystal's coefficient usually rises further than these do.", "The full quasi-harmonic approximation, which lets the crystal soften as it swells and here, as a simplification, takes each frequency as a straight line in the strain, is no surer than the first order.", "The listed modes are at the volume of 0 K, and their Grüneisen parameters are for pressure from all sides. A single mode's is less sure than a group's, above all at a low frequency.", "Left out are defects, melting and other changes of phase, and any anharmonicity beyond the modes' shift with strain.", "A mean coefficient is over the directions, and at one temperature unless a range is named. The bulk moduli are Reuss's bound. Those at 0 and 300 K are the static lattice's at those temperatures' volumes, so they have only the softening that comes from swelling. The modes are grouped by frequency, and their Grüneisen parameters are weighted by heat capacity. Those, the thermal pressures and any compliances are at the volume of 0 K with zero-point motion, and the mean coefficient is the thermal pressure over three times the modulus there.", "Wavevectors q are in the reciprocal axes of the conventional cell.", "The values leave out spin–orbit coupling.", "The remaining notes are on the crystal's structure and ground state.", "With spin–orbit coupling a gap in r²SCAN+rVV10 is usually too narrow, so it needn't be nearer the real one than the gap without."], "caution": "The crystal's structure or ground state is in some doubt; see the notes after the results.", "structure": {"cell": {"a": 12.317}, "sites": [["In", "4a", 0, 0, 0], ["Ga", "4b", 0.5, 0.5, 0.5], ["Ga", "24g", 0.0002, 0.25, 0.25], ["Sb", "16e", 0.375, 0.375, 0.375], ["Sb", "16e", 0.8707, 0.8707, 0.8707]], "relaxed_in": "r²SCAN+rVV10", "starting_structure": "an ordered model of a disordered alloy, made by putting other elements into a structure from the Materials Project or the Crystallography Open Database and relaxing it with the learned potential PET-OMat"}, "values": {"mean_linear_expansion_at_300_K_1e-6_per_K": 6.6, "mean_linear_expansion_by_temperature_1e-6_per_K": {"100 K": 3.6, "200 K": 6.0, "300 K": 6.6, "400 K": 6.9, "500 K": 7.0, "700 K": 7.1, "1000 K": 7.2, "1300 K": 7.3}, "mean_linear_expansion_from_300_to_1000_K_1e-6_per_K": 7.0, "fully_quasi_harmonic_expansion_at_300_K_1e-6_per_K": 6.8, "mean_gruneisen_parameter_at_300_K": 0.78, "mean_frequency_by_third_of_the_modes_cm-1": {"lowest": 59, "middle": 158, "highest": 211}, "gruneisen_parameter_by_third_of_the_modes": {"lowest": -0.3, "middle": 1.2, "highest": 1.5}, "part_of_mean_expansion_by_third_of_the_modes_1e-6_per_K": {"lowest": -0.9, "middle": 3.4, "highest": 4.0}, "thermal_pressure_at_300_K_MPa_per_K": 1.1, "zero_point_swelling_percent_of_volume": 0.32, "volume_at_300_K_Å3_per_atom": 29.4, "density_at_300_K_g_per_cm3": 5.57, "static_bulk_modulus_GPa": 54, "bulk_modulus_at_0_K_GPa": 53, "bulk_modulus_at_300_K_GPa": 52, "heat_capacity_at_constant_pressure_at_300_K_J_per_K_mol_atoms": 23.9, "specific_heat_at_300_K_J_per_g_K": 0.243, "calculated_wavevectors": [{"at": "q = (1/2, 0, 0)", "percent_of_zone": 25.0, "modes_as_cm-1_and_gruneisen_parameter": [[32, 0.2], [32, 0.2], [45, -1.2], [45, -1.2], [49, -1.0], [49, -0.9], [52, 1.3], [56, -1.1], [56, -1.1], [56, -0.3], [60, -0.3], [60, -0.3], [61, -0.1], [66, -0.4], [67, -0.7], [68, -0.6], [68, -0.6], [134, 0.9], [135, 0.9], [135, 0.9], [138, 1.1], [140, 1.2], [147, 1.4], [151, 1.2], [182, 1.24], [182, 1.24], [191, 1.4], [191, 1.4], [191, 1.4], [196, 1.41], [201, 1.68], [201, 1.68], [202, 1.43], [204, 1.7], [204, 1.61], [204, 1.61], [208, 1.45], [208, 1.45], [209, 1.61], [212, 1.48], [213, 1.54], [214, 1.42], [214, 1.42], [214, 1.21], [215, 1.4], [215, 1.4], [217, 1.46], [228, 1.2]]}, {"at": "q = (1/2, 1/2, 0)", "percent_of_zone": 50.0, "modes_as_cm-1_and_gruneisen_parameter": [[34, -0.2], [44, -1.1], [46, 0.2], [48, -0.8], [54, -0.3], [57, -1.0], [58, 0.0], [59, -0.8], [59, -0.2], [64, -0.2], [65, -0.4], [66, -0.4], [67, -0.5], [71, 0.3], [74, 0.9], [75, 0.1], [81, -0.1], [118, 1.1], [119, 1.1], [132, 1.3], [133, 1.2], [135, 1.0], [138, 1.1], [146, 1.3], [177, 1.28], [180, 1.42], [184, 1.4], [190, 1.39], [193, 1.25], [199, 1.43], [201, 1.65], [202, 1.44], [202, 1.72], [203, 1.55], [205, 1.56], [205, 1.58], [206, 1.58], [209, 1.44], [210, 1.45], [211, 1.45], [211, 1.4], [212, 1.5], [212, 1.54], [214, 1.5], [215, 1.43], [216, 1.32], [217, 1.42], [222, 1.24]]}, {"at": "W", "percent_of_zone": 25.0, "modes_as_cm-1_and_gruneisen_parameter": [[49, -0.3], [50, -0.4], [54, -0.1], [55, -0.1], [59, -0.1], [60, -0.1], [62, 0.1], [63, 0.1], [65, -0.4], [66, -0.1], [66, -0.2], [66, -0.1], [76, -0.1], [80, 0.0], [83, 0.0], [84, 0.1], [103, 1.2], [103, 1.2], [103, 1.1], [107, 1.2], [132, 1.3], [133, 1.3], [133, 1.2], [139, 1.1], [175, 1.32], [176, 1.31], [181, 1.38], [181, 1.41], [197, 1.43], [198, 1.26], [201, 1.66], [201, 1.49], [202, 1.52], [202, 1.58], [204, 1.6], [204, 1.63], [207, 1.52], [208, 1.49], [209, 1.52], [209, 1.48], [210, 1.58], [211, 1.56], [213, 1.52], [213, 1.55], [216, 1.22], [217, 1.41], [218, 1.3], [219, 1.27]]}]}, "ground_state": {"method": "r²SCAN+rVV10", "program": "dft", "energy_above_hull_meV_per_atom": 10, "magnetic_order": "none"}, "notes_on_the_results": {"notes": ["As a check, a set that samples the zone more coarsely (2 special wavevectors, in supercells of up to 32 atoms) gives a mean coefficient of 6.5 × 10⁻⁶/K and a mean Grüneisen parameter of 0.77. Both sets were chosen by the learned potentials PET-OMAD and PET-MAD, which give 5.9 and 7.3 × 10⁻⁶/K for the mean coefficient, on structures that the potentials relaxed and DFT didn't.", "In the coarser set of wavevectors, the Grüneisen parameters of the groups of modes differ by up to 0.11, and their mean frequencies by up to 4%.", "Modes with a negative Grüneisen parameter cancel 14% of what the rest adds to the mean coefficient. In the coarser set that share is 16%.", "In DFT the crystal has no imaginary mode at the wavevectors that were calculated for these numbers, near the volume that zero-point motion gives it. The electrons are smeared by 0.25 eV, which can hide an instability that comes from states near the Fermi level. The crystal is stable throughout the zone in the learned potentials PET-OMAD, PET-MAD and PET-OMat, on structures that the potentials relaxed and DFT didn't.", "A separate calculation of its harmonic spectrum, by frozen waves, found no imaginary mode at its own wavevectors.", "The remaining notes are on the crystal's structure and ground state.", "In r²SCAN+rVV10, a gap as narrow as this crystal's is often half the real one, or less."]}, "run_times": {"this_property": ["The learned potential PET-OMAD, relaxation, and quasi-harmonic phonons in supercells (16-atom unit cell): 54 s on 4 vCPUs (Intel Xeon).", "The learned potential PET-MAD, relaxation, and quasi-harmonic phonons in supercells (16-atom unit cell): 89 s on 4 vCPUs (Intel Xeon).", "The learned potential PET-OMat, relaxation, and quasi-harmonic phonons in supercells (16-atom unit cell): 57 s on 4 vCPUs (AMD EPYC).", "r²SCAN+rVV10 single point, 12 runs (16 atoms, 5×5×5 k-mesh): 33 to 44 s each on 4 vCPUs (AMD EPYC), summing to 7.7 min.", "r²SCAN+rVV10 single point, 96 runs: from 37 s (32 atoms, 32 k-points) to 3.2 min (64 atoms, 3×3×3 k-mesh) on 16 vCPUs (AMD EPYC), summing to 2.4 h.", "Together these used 39 vCPU-hours."]}}